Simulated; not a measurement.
{"formula": "Rb2Mn3S4", "space_group": "Ibam", "property": "relaxed structure and formation energy", "method": {"name": "r²SCAN+rVV10", "program": "dft", "known_error": "On compounds with a large volume per atom in our tests, it missed measured formation enthalpies by 0.06 eV per atom and volumes by 1.7% on average. Its competing phases and elements may have used any of our builds. Put on one zero, their energies agreed within 0.13 meV per atom in nine of ten, but about one magnetic run in fifty ended in another state."}, "notes": ["A learned potential took the relaxation's first steps, and DFT finished it. No distortion of lower symmetry was looked for, except any that an order of spins or orbitals brings, so the crystal may be unstable against one.", "The hull is built from a list of measured and predicted phases of these elements, in the same method. Most of those were relaxed by a learned potential and then loosely by DFT, which in a few left the potential's cell as it was.", "In our tests the cohesive energies of 22 transition metals missed by 0.4 eV per atom on average, and a compound carries its elements' errors in proportion.", "A label such as Mn1 counts that element's sites, in the structure's order.", "The formation energy is relative to bcc Rb, antiferromagnetic δ-Mn (lower in r²SCAN+rVV10 than its usual form) and orthorhombic S₈.", "Without a U, the gap in r²SCAN+rVV10 of a compound with moments on an open d shell can be several times too narrow.", "r²SCAN+rVV10 can choose the wrong magnetic order, or give one to a crystal that really has none."], "caution": "Some of these results are doubtful; see the notes after them.", "values": {"formation_energy_eV_per_atom": -1.315, "energy_above_hull_meV_per_atom": 0, "cohesive_energy_eV_per_atom": 4.02, "band_gap_eV": 2.17, "gap_is_direct": false, "least_direct_gap_eV": 2.3, "density_g_per_cm3": 3.56, "volume_Å3_per_atom": 24.02, "magnetic_order": "antiferromagnetic", "kind_of_order_is_decided_in_this_method": true, "net_moment_μB_per_formula_unit": 0.0, "dimensions_of_bonding": 3, "is_polar": false, "nearest_neighbours_Å": {"Mn–S": 2.38, "Rb–S": 3.41}, "neighbours": {"Rb": "8 S (2 at 3.41, 4 at 3.47 and 2 at 3.53 Å) [RbS₈ cube]", "Mn1": "4 S at 2.40 Å and 2 Mn at 2.93 Å [MnS₄ tetrahedron, angles 104 to 115°]", "Mn2": "4 S (2 at 2.38 and 2 at 2.39 Å) and 3 Mn (2 at 2.88 and 1 at 2.93 Å) [MnS₄ tetrahedron, angles 105 to 121°]", "S": "3 Mn (1 at 2.38, 1 at 2.39 and 1 at 2.40 Å) and 4 Rb (1 at 3.41, 2 at 3.47 and 1 at 3.53 Å)"}, "shortest_distances_of_other_pairs_Å": {"Rb–Rb": 3.79, "Rb–Mn": 3.86}, "lowest_mixture_of_other_formulas": [{"formula": "Rb2MnS2", "space_group": "Ibam", "share_of_atoms": 0.556, "formation_energy_eV_per_atom": -1.339, "structure_is_from": "the Materials Project"}, {"formula": "MnS", "space_group": "F-43m", "share_of_atoms": 0.444, "formation_energy_eV_per_atom": -1.103, "structure_is_from": "the Materials Project"}], "energy_above_that_mixture_meV_per_atom": -80}, "measured": ["Measured: density 3.37 g/cm³ (orthorhombic, Cs2Mn3S4 type, single crystal, pycnometry)."], "structure": {"cell": {"a": 5.724, "b": 11.17, "c": 13.526}, "sites": [["Rb", "8j", 0.2331, 0.3797, 0], ["Mn", "4a", 0, 0, 0.25], ["Mn", "8g", 0, 0.2626, 0.25], ["S", "16k", 0.2268, 0.1325, 0.1485]], "relaxed_in": "r²SCAN+rVV10", "before_relaxation": {"source": "a calculated one from the Materials Project", "space_group": "Ibam", "cell": {"a": 6.007, "b": 11.339, "c": 13.747}, "sites": [["Rb", "8j", 0.2377, 0.3796, 0], ["Mn", "4a", 0, 0, 0.25], ["Mn", "8g", 0, 0.2774, 0.25], ["S", "16k", 0.2179, 0.1344, 0.1489]]}}, "notes_on_the_results": {"notes": ["Through its 4 S, Mn1 shares edges with 2 Mn, and corners with 4 Mn (Mn–S–Mn 109°). Through its 4 S, Mn2 shares edges with 3 Mn, and corners with 2 Mn (Mn–S–Mn 109°). That count leaves out Rb.", "The MnS in the mixture lies 13 meV per atom below its usual form, which is in space group Fm-3m (COD 9008675).", "Only estimates put some other structures of this formula higher, so one may still be lower. They rest partly on a stored DFT result in the DFT code's r²SCAN, shifted by a fit to the scale of the DFT code's r²SCAN+rVV10, and partly on a structure that a learned potential relaxed, and DFT didn't.", "The band gap is indirect, from the zone-boundary point k = (0.5, 0, 0.5) to the zone-boundary point k = (0, 0, 1). The least direct gap lies at Γ. Here k is in the reciprocal axes of the conventional cell."]}, "run_times": {"relaxation_and_ground_state": ["r²SCAN+rVV10 single point, 9 runs (18 atoms, 24 k-points, spin-polarised): from 14 s to 26 s (both of those: light settings) on 4 vCPUs (AMD EPYC), summing to 3.1 min.", "r²SCAN+rVV10 single point, 29 runs (spin-polarised): from 8 s (36 atoms, 12 k-points, light settings) to 33 s (36 atoms, 72 k-points, light settings) on 16 vCPUs (AMD EPYC), summing to 7.3 min.", "r²SCAN+rVV10 relaxation, 5 runs (spin-polarised): from 13 s (18 atoms, 24 k-points, 5 steps) to 29 s (36 atoms, 12 k-points, 6 steps) on 16 vCPUs (AMD EPYC), summing to 1.7 min.", "r²SCAN+rVV10 single point with band energies, 2 runs (18 atoms, 135 k-points, spin-polarised): 43 s (bands at 38 k-points) and 2.4 min (bands at 59 k-points) on 16 vCPUs.", "Together these used 3.4 vCPU-hours."]}}